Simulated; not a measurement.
{"formula": "Y2V4Al3N3", "space_group": "C2/c", "property": "orbital make-up of the electronic states", "method": {"name": "r²SCAN, with Löwdin's projections of the states", "program": "our DFT code", "known_error": "In our tests on 61 crystals, our DFT code and VASP agreed within 0.05 eV on a centre and 1 point on a share nine times in ten, but another choice of orbitals often changes a share by 10 to 60% of itself, and typically moves a centre by 0.1 eV, or by 0.3 for an early metal's d and 0.7 for a metal's p."}, "notes": ["Our DFT code projects the states on free atoms' orbitals, made orthogonal by Löwdin's method, and our own script averages over energy, so counts and shares are approximate.", "A shell's centre is the mean energy of the middle 80% of its filled states, over all its element's atoms, and its marks are the means around their 10% and 90% points. Its count includes its share of the bonds, so a formally empty shell has one too.", "What a shell has below the lowest energy that is counted, as in the 2s bands of N, O and F, is left out, so its count can be short.", "Energies are from the Fermi level, and states are counted down to −12 eV. A shell may have gaps between its marks, so its centre is a mean and needn't be a level. Weight in a distant band can pull a mark far out, and the centre too.", "Densities of states are of both spins, and are converged to about 5%, except beside narrow peaks and in dips. Those at the Fermi level are averaged over about 0.1 eV, so beside a steep edge they take in its tail.", "The rest of the states lies in shells that aren't named, such as most elements' outer s, or in no orbital, as between the atoms. Most metals' empty p shells aren't projected on, so their neighbours' counts and shares take in part of that weight.", "The d shell of Y is wide enough to take in part of the neighbours' states, so its weight in the filled states and at the Fermi level can be too high.", "The remaining notes are on the crystal's structure and ground state.", "r²SCAN can give a metal moments that are too large, or that the real one lacks, and can choose the wrong order."], "values": {"filled_shells": {"Y 4d": {"electrons_per_atom": 2.0, "centre_eV": -2.8, "lower_mark_eV": -6.3, "upper_mark_eV": -0.5}, "V 3d": {"electrons_per_atom": 3.7, "centre_eV": -2.12, "lower_mark_eV": -5.6, "upper_mark_eV": -0.3}, "Al 3p": {"electrons_per_atom": 2.4, "centre_eV": -2.97, "lower_mark_eV": -6.7, "upper_mark_eV": -1.0}, "N 2p": {"electrons_per_atom": 4.1, "centre_eV": -5.25, "lower_mark_eV": -6.3, "upper_mark_eV": -3.8}}, "states_at_the_fermi_level_per_eV_per_atom": 0.45, "mean_states_per_eV_per_atom_in_ranges_from_the_fermi_level": {"−1.5 to 0 eV": 0.63, "−0.3 to 0 eV": 0.62, "0 to 0.3 eV": 0.46, "0 to 1.5 eV": 0.52}, "shares_at_the_fermi_level_percent": {"V 3d": 73, "Y 4d": 10, "Al 3p": 7, "N 2p": 5, "the rest": 5}, "states_at_the_fermi_level_per_eV_per_atom_of_its_element": {"Y 4d": 0.27, "V 3d": 0.98, "Al 3p": 0.12, "N 2p": 0.095}}, "structure": {"cell": {"a": 9.313, "b": 5.39, "c": 13.644, "beta": 103.09}, "sites": [["Y", "8f", 0.0416, 0.0798, 0.8845], ["V", "8f", 0.1075, 0.4111, 0.0714], ["V", "8f", 0.2291, 0.4207, 0.4286], ["Al", "4e", 0, 0.4265, 0.25], ["Al", "8f", 0.2464, 0.1638, 0.2503], ["N", "4c", 0.25, 0.25, 0], ["N", "8f", 0.0856, 0.2569, 0.4998]], "relaxed_in": "r²SCAN", "starting_structure": "a calculated one from the Open Quantum Materials Database"}, "ground_state": {"method": "r²SCAN", "program": "our DFT code", "energy_above_hull_meV_per_atom": 46, "magnetic_order": "antiferromagnetic"}, "notes_on_the_results": {"notes": ["Within 1.5 eV of the Fermi level the density of states, per eV and atom and averaged over about 0.1 eV, is highest (0.93) at −1.35 eV. It stays above half of that from −2.18 to −0.03 eV, which reaches beyond those 1.5 eV. Within 1.5 eV of the Fermi level it is lowest (0.31) at +0.50 eV."]}, "run_times": {"this_property": ["Our DFT code, r²SCAN single point with density of states (24 atoms, 192 k-points, 980-point k-mesh for the density of states, spin-polarised): 6.8 min on 16 vCPUs (AMD EPYC)."]}}